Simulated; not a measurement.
{"formula": "FeRu3", "space_group": "Pmm2", "property": "Mössbauer parameters", "of": {"nucleus": "99Ru"}, "method": {"name": "r²SCAN", "program": "dft", "known_error": "In our tests its isomer shifts missed 11 measured ones by 0.06 mm/s on average, of a range of 1.9."}, "notes": ["The parameters are for atoms at rest. Velocities are for the γ ray of 89.4 keV. The coupling is eQVzz, for the excited level's tabulated quadrupole moment Q of +231 mb (Stone, IAEA, INDC(NDS)-0833, 2021). A site's number counts its element's sites in the structure's order.", "The hyperfine field rests on the calculated magnetic order, leaves out its orbital and dipolar parts, which can be as large, and isn't given as a value. In our tests on two oxides, with parallel spins, it was 0.9 and 2.9 times the measured one.", "The isomer shift is against Ru metal, from the density at the nucleus by a straight line that is fitted to the measured shifts of 11 sites. Four of those are complex ions, which we calculated in salts of our own choice. We haven't compared this nucleus's calculated couplings with measured ones.", "The gradients are those of the magnetic state, whose order, uneven filling of the orbitals or slight distortion can give a site a gradient or an asymmetry that the structure's symmetry forbids.", "Where the asymmetry is near 1, the signs and Vzz's axis say little.", "The remaining notes are on the crystal's structure and ground state.", "r²SCAN puts the magnetic metals Cr, Fe and Co too low in energy beside many of their compounds, so one that has been made can seem unstable, most of all where that element is among its competing phases.", "r²SCAN can give a metal moments that are too large, or that the real one lacks, and can choose the wrong order."], "values": {"sites": {"Ru1": {"isomer_shift_mm_per_s": 0.09, "quadrupole_coupling_mm_per_s": -0.01, "Vzz_1e21_V_per_m2": -0.134, "asymmetry": 0.51, "Vzz_axis": "along b", "contact_hyperfine_field_T": null}, "Ru2": {"isomer_shift_mm_per_s": 0.03, "quadrupole_coupling_mm_per_s": -0.07, "Vzz_1e21_V_per_m2": -0.88, "asymmetry": 0.85, "Vzz_axis": "along b", "contact_hyperfine_field_T": null}, "Ru3": {"isomer_shift_mm_per_s": 0.03, "quadrupole_coupling_mm_per_s": -0.06, "Vzz_1e21_V_per_m2": -0.75, "asymmetry": 0.54, "Vzz_axis": "along a (towards a neighbouring Ru)", "contact_hyperfine_field_T": null}}, "mean_isomer_shift_mm_per_s": 0.05}, "structure": {"cell": {"a": 2.709, "b": 4.218, "c": 4.599}, "sites": [["Fe", "1a", 0, 0, 0], ["Ru", "1b", 0, 0.5, 0.3378], ["Ru", "1c", 0.5, 0, 0.507], ["Ru", "1d", 0.5, 0.5, 0.8481]], "relaxed_in": "r²SCAN", "starting_structure": "a calculated one from the Alexandria database"}, "ground_state": {"method": "r²SCAN", "program": "dft", "energy_above_hull_meV_per_atom": 78, "magnetic_order": "antiferromagnetic"}, "notes_on_the_results": {"notes": ["At Ru1 the calculation gives a contact hyperfine field of size 5.1 T.", "At Ru2 the calculation gives a contact hyperfine field of zero.", "At Ru3 the calculation gives a contact hyperfine field of zero.", "By Löwdin's projections, Ru1's d orbitals hold 7.23 electrons, and dxy + dx²−y² − (dxz + dyz)/2 − dz² is −0.01, with z along the axis of Vzz; Ru2's d orbitals hold 7.26 electrons, and dxy + dx²−y² − (dxz + dyz)/2 − dz² is +0.12, with z along the axis of Vzz; Ru3's d orbitals hold 7.29 electrons, and dxy + dx²−y² − (dxz + dyz)/2 − dz² is 0.00, with z along the axis of Vzz. These counts move charge from anions to cations, so they compare only between sites with like neighbours, and to about 0.03 electron. A positive imbalance makes Vzz more positive, but uneven p orbitals, which aren't counted, often outweigh it."]}, "run_times": {"this_property": ["r²SCAN single point with electric field gradients, 2 runs (8 atoms, spin-polarised): 56 s (1,760 k-points) and 80 s (3,640 k-points) on 16 vCPUs (Intel Xeon).", "r²SCAN single point (8 atoms, 864 k-points, spin-polarised): 47 s on 16 vCPUs (Intel Xeon).", "Together these used 49 vCPU-minutes."]}}